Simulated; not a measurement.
{"formula": "BaGaH5", "space_group": "P2_1", "property": "large polarons", "method": {"name": "r²SCAN, by Fröhlich's model and Feynman's solution of it, from the band masses, the Born charges and the vibrations at Γ", "program": "dft", "known_error": "In our tests on six simple semiconductors and halides, the electrons' coupling lay within 20% of the value that follows from measurements in five (listed by Devreese, arXiv:cond-mat/0004497) and was half of it in CuCl (whose measured phonon we took from memory), and holes, edges of d or f bands and compounds of Pb, Bi or Po weren't tested."}, "notes": ["Masses are in electron masses, at the polar phonons' energy from each band edge, and α is the Fröhlich coupling. The model leaves out short-range forces, which can trap a carrier whatever its α.", "Here k is in the reciprocal vectors of the cell that is given.", "The remaining notes are on the crystal's structure and ground state.", "The gap in r²SCAN is typically 20 to 30% too narrow, by our tests."], "caution": "Some of these results are doubtful; see the notes after them.", "values": {"electron_frohlich_coupling": 1.91, "electron_polaron_binding_meV": 147, "electron_polaron_mass_m_e": 0.94, "hole_frohlich_coupling": 2.34, "hole_polaron_binding_meV": 180, "hole_polaron_mass_m_e": 1.7, "mean_longitudinal_polar_phonon_meV": 75}, "structure": {"cell": {"a": 4.991, "b": 4.564, "c": 8.623, "beta": 90.03}, "sites": [["Ba", "2a", 0.2491, 0, 0.3375], ["Ga", "2a", 0.2514, 0.0892, 0.8586], ["H", "2a", -0.0037, 0.9839, 0.7627], ["H", "2a", 0.2477, 0.9724, 0.0283], ["H", "2a", 0.2507, 0.4965, 0.5162], ["H", "2a", 0.2513, 0.4359, 0.8415], ["H", "2a", 0.4894, 0.4842, 0.2333]], "relaxed_in": "r²SCAN", "starting_structure": "a calculated one from the Materials Project"}, "ground_state": {"method": "r²SCAN", "program": "dft", "energy_above_hull_meV_per_atom": 0, "magnetic_order": "none"}, "notes_on_the_results": {"notes": ["ε∞ is 3.71 and ε₀ is 8.78, and 1/ε∞ − 1/ε₀, as a mean over directions, is 0.155. The longitudinal polar modes that screen most lie between 15 and 113 meV. One mean stands for them only roughly.", "Electrons, at a point near k = (0, 0.12, 0): the conductivity mass is 0.60, and α uses ⟨√m⟩² = 0.70. Summed over the polar modes, α is 1.91, and with a mean phonon of 75 meV the length √(ħ/2mω) is 8.5 Å. The polaron is bound by 147 meV, and its mass is 0.94. With the band's anisotropy, the coupling is taken to add to the polaron's mass as α = 2.33 would in a round band. By direction and band, the masses run from about 0.30 to 1.8 or more, so one mass stands for them only roughly.", "Holes, at the zone-boundary point k = (0, 0, 0.5): the conductivity mass is 1.0, and α uses ⟨√m⟩² = 1.1. Summed over the polar modes, α is 2.34, and with a mean phonon of 75 meV the length √(ħ/2mω) is 7.0 Å. The polaron is bound by 180 meV, and its mass is 1.7.", "The lowest vibration at Γ, at 13 cm⁻¹, is too near zero to tell whether the crystal would distort.", "The remaining notes are on the crystal's structure and ground state.", "The crystal's structure is within 0.1 Å of space group Pmn2_1."]}, "run_times": {"this_property": ["r²SCAN DFPT Γ-point phonons, permittivity and Born charges with their ground state (14 atoms, 48 k-points, further k-points of its own for the field's response): 29 s on 16 vCPUs (AMD EPYC).", "r²SCAN single point with band energies, 2 runs (14 atoms, 48 k-points): 7 s (bands at 105 k-points) and 8 s (bands at 197 k-points) on 16 vCPUs (AMD EPYC).", "r²SCAN single point with band energies (14 atoms, 48 k-points, bands at 1 k-point): 8 s on 4 vCPUs (AMD EPYC).", "Together these used 12 vCPU-minutes."]}}